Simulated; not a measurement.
{"fragment": "SiFI3", "formula": "SiFI3", "face": "δ-Ni₂Si(100)", "about": "Part of a network of reactions for the thermal atomic layer deposition of Ni2Si on itself. The slab was cut from the crystal at rev-vdW-DF2's lattice (a = 5.016, b = 3.715, c = 7.040 Å), and is 6.9 Å thick, with its lowest 44% of atoms held and Ni outermost. In rev-vdW-DF2 it had the lowest surface energy, by only 1 to 3%, of 57 endings of 9 low-index faces that aren't polar, each in its smallest cell, at chemical potentials midway between those of the film's equilibria with its two neighbouring solids. In rev-vdW-DF2's tests of this slab with Cl, CO and an adatom, a finer k-mesh than the energies' moved an energy of adsorption by up to 0.007 eV (0.5%), a wider cell (where the site was the same) by 0.009 eV (0.7%), and more held layers by 0.07 eV (5.0%), where the percentages are of those energies' mean size. The film is taken to be this form of the crystal, though it may grow in another, or be amorphous.", "method": "Plane-wave PAW DFT. rev-vdW-DF2 made the structures and vibrations, from starts that learned potentials proposed, and r²SCAN+rVV10, optB88-vdW and RPBE are single points on those structures. optB88-vdW is close kin to rev-vdW-DF2, so their agreement shows little, and RPBE has no dispersion, so it binds large fragments too weakly. A star marks what is adsorbed. Each fragment is alone in its cell on a clean face, where a film that grows is crowded and rough. Energies are electronic, with no zero-point energy unless they say so. The slab is Ni48Si24, with its lowest 32 atoms held, in a cell of 1.05 nm² by 25 Å, with a dipole correction. Its k-mesh is 2×2 shifted for structures and 3×3 for energies, which are extrapolated from a Gaussian smearing of 0.2 eV. Each energy had a search for lower electronic states. rev-vdW-DF2's also tested for a magnet, and the other methods have spin only where it found one. Free molecules and solids were relaxed in rev-vdW-DF2 too, in cells and meshes of their own, and each method has one cutoff for them and the slab. Atoms count as bonded within 1.22 times the sum of their covalent radii plus 0.1 Å, and hollows of different stacking aren't told apart. Wavenumbers are with the slab held still, so by the reduced mass the stretch of a bond to one of its atoms is too low, by up to about half where that atom is much the lighter.", "search": "The learned potential PET-MAD relaxed 112 starts, which were made by bringing the free molecule down onto the face, so a form that lies behind a barrier isn't among them. It then tried 96 changes to the lowest. Another learned potential relaxed 144 more starts. DFT relaxed 5 of the proposed structures.", "known_errors": ["Against 9 binding energies of H, O and small molecules on Ru, Rh and Ir, derived from measurements, the mean absolute error was 0.33 eV (29% of the mean size) in rev-vdW-DF2, 0.49 (43%) in r²SCAN+rVV10, 0.33 (29%) in optB88-vdW and 0.29 (25%) in RPBE. In rev-vdW-DF2, all of them were too strong. RPBE's error is mostly that of NH₃ and two alkanes, which it binds too weakly or not at all. In rev-vdW-DF2, 7 differences between them of over 0.2 eV (0.61 on average) were 25% off, and 100% had the right sign. So rev-vdW-DF2 missed our pass mark (0.2 eV and 25%, with differences under 50% off and 85% right in sign). Trends between faces are barely tested. No measured case had a halogen, a precursor or a large ligand, or was on Mo or a compound.", "A random 75 early fragments were searched again, about three times as hard and from another seed. In rev-vdW-DF2 that found a state over 0.1 eV lower (3% of a mean formation energy) in 6 of them, by at most 0.8 eV. The larger ones among them had had about 50 to 65 starts on PET-MAD, where later ones have 112."], "first_starts_that_became_something_else_on_PET-MAD": {"SiFI2* + I*": 3, "SiFI* + 2 I*": 2}, "adsorption_energy_eV": {"reaction": "SiFI3(g) → SiFI3*", "rev-vdW-DF2": -1.79, "r²SCAN+rVV10": -1.97, "optB88-vdW": -1.83, "RPBE": -0.47, "range": "1.50 eV, 99% of their mean size (0.18 eV without RPBE)", "signs": "agree"}, "formation_energy_eV": {"reaction": "HF(g) + SiH4(g) + 3 HI(g) → SiFI3* + 4 H2(g)", "rev-vdW-DF2": -4.96, "r²SCAN+rVV10": -5.29, "optB88-vdW": -5.1, "RPBE": -3.28, "range": "2.01 eV, 43% of their mean size (0.33 eV without RPBE)", "signs": "agree"}, "desorption": {"about": "Whole, by detailed balance with an ideal gas, assuming that every collision sticks with no barrier, on 15 sites a nm². It may react sooner. The adsorbate's atoms vibrate harmonically on a rigid slab, with imaginary modes and those under 50 cm⁻¹ raised to that, which understates the entropy of what is loosely bound.", "°C": [200, 300, 400], "rev-vdW-DF2_zero_point_change_on_adsorbing_eV": 0.01, "free_energy_of_adsorption_at_10_Pa_eV": {"rev-vdW-DF2": [-0.42, -0.15, 0.12], "r²SCAN+rVV10": [-0.59, -0.32, -0.05], "optB88-vdW": [-0.46, -0.18, 0.08]}, "log10_rate_constant_per_s": {"rev-vdW-DF2": [-0.9, 2.3, 4.4], "r²SCAN+rVV10": [-2.7, 0.7, 3.1], "optB88-vdW": [-1.3, 1.9, 4.1], "range": [1.8, 1.6, 1.3]}, "unbound_at_this_structure_or_too_weakly_bound_for_a_rate_in": ["RPBE"]}, "in_rev-vdW-DF2": {"bonded": "I to 1 Ni (×2)", "bonds_to_the_slab_Å": {"I4–Ni(s)": [2.52], "I5–Ni(s)": [2.52]}, "own_bonds_Å": {"F1–Si2": 1.61, "Si2–I3": 2.45, "Si2–I4": 2.52, "Si2–I5": 2.52}, "bader_charge_e": 0.08, "bader_charges_e": {"F1": -0.85, "Si2": 1.81, "I3": -0.35, "I4": -0.26, "I5": -0.26}, "work_function_eV": {"clean": 4.95, "with_it": 4.56}, "d_band_centre_of_the_bonded_atoms_when_clean_eV": -1.34, "largest_move_of_a_slab_atom_Å": 0.1, "wavenumbers_cm-1": "17 24 25 34 64 65 91 99 114 146 152 178 352 383 841", "poses_and_their_eV_above_it_on_the_structures_mesh": [["I to 1 Ni (×2)", 0.0], ["I to 1 Ni (×3)", 0.05], ["I to 1 Ni (×2)", 0.09], ["I to 1 Ni (×2)", 0.24]], "structure_Å": "F1 0.00 0.00 4.96; Si2 -0.02 -0.02 3.36; I3 -1.59 -1.67 2.45; I4 -0.63 2.30 2.58; I5 2.33 -0.51 2.58; Ni(s) -0.54 2.10 0.07; Ni(s) 2.13 -0.43 0.07"}, "run_times": ["a search for a fragment's poses with the learned potential PET-MAD (77 atoms): 620 s on 16 vCPUs (Intel Xeon).", "relaxations with a learned potential, and not DFT (77 atoms): 22 s on one shared H100.", "rev-vdW-DF2 relaxation of a slab, 6 runs (72 to 77 atoms): 23 to 239 s each on 16 vCPUs (AMD EPYC, Intel Xeon).", "rev-vdW-DF2 single point on a slab, with a search for lower electronic states, 4 runs (72 to 77 atoms): 17 to 979 s each on 16 vCPUs (AMD EPYC, Intel Xeon).", "r²SCAN+rVV10 single point on a slab, with a search for lower electronic states, 2 runs (72 to 77 atoms): 100 to 139 s each on 16 vCPUs (AMD EPYC).", "optB88-vdW single point on a slab, with a search for lower electronic states, 2 runs (72 to 77 atoms): 37 to 94 s each on 16 vCPUs (AMD EPYC, Intel Xeon).", "RPBE single point on a slab, with a search for lower electronic states, 2 runs (72 to 77 atoms): 30 to 87 s each on 16 vCPUs (AMD EPYC, Intel Xeon).", "rev-vdW-DF2 force constants of an adsorbate by finite differences in the DFT code (77 atoms): 333 s on 16 vCPUs (AMD EPYC)."]}